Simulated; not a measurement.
{"formula": "Ca3Si2As4", "space_group": "P2_1/c", "property": "elastic stiffness", "method": {"name": "r²SCAN, from the stresses under strains of about 1% with the atoms relaxed, at 0 K", "program": "dft", "known_error": "In our tests of r²SCAN on semiconductors and insulators without moments, the bulk modulus was typically 6% from the measured one (167 crystals), and the shear modulus 4%, mostly too high (57)."}, "notes": ["The constants are the independent ones, in Voigt's notation, with x along a and y in the plane of a and b.", "The first three moduli are a polycrystal's, as Hill's means of Reuss's and Voigt's bounds, and they give the sound speeds and the Debye temperature. The hydrostatic bulk modulus is a single crystal's, in the limit of zero pressure. The minimum conductivity is Cahill's estimate of what vibrations alone would carry in the same solid fully disordered, at high temperature, and isn't the crystal's.", "An elastically stable crystal can still have unstable vibrations.", "The remaining notes are on the crystal's structure and ground state.", "The gap in r²SCAN is typically 20 to 30% too narrow, by our tests."], "caution": "The crystal's structure or ground state is in some doubt; see the notes after the results.", "values": {"bulk_modulus_GPa": 54.4, "shear_modulus_GPa": 39.5, "young_modulus_GPa": 95.4, "poisson_ratio": 0.21, "elastically_stable": true, "elastic_constants_GPa": {"C11": 98.0, "C12": 25.6, "C13": 34.9, "C22": 99.7, "C23": 33.9, "C33": 105, "C44": 48.0, "C55": 47.3, "C66": 37.9, "C15": -8.8, "C25": 8.8, "C35": -1.3, "C46": 6.9}, "density_g_per_cm3": 3.69, "hydrostatic_bulk_modulus_GPa": 54.3, "bulk_modulus_bounds_GPa": [54.3, 54.6], "shear_modulus_bounds_GPa": [38.5, 40.5], "universal_anisotropy_index": 0.27, "bulk_over_shear_modulus": 1.38, "young_moduli_along_x_y_z_GPa": [82.0, 83.9, 85.6], "linear_compressibilities_along_x_y_z_per_TPa": [6.65, 6.53, 5.22], "longitudinal_sound_speed_km_per_s": 5.38, "transverse_sound_speed_km_per_s": 3.27, "mean_sound_speed_km_per_s": 3.61, "debye_temperature_K": 374, "minimum_lattice_thermal_conductivity_W_per_m_K": 0.8}, "structure": {"cell": {"a": 7.284, "b": 17.683, "c": 7.15, "beta": 111.64}, "sites": [["Ca", "4e", 0.2192, 0.1838, 0.0129], ["Ca", "4e", 0.2548, 0.0602, 0.5114], ["Ca", "4e", 0.2612, 0.5594, 0.5027], ["Si", "4e", 0.2121, 0.6295, 0.0297], ["Si", "4e", 0.3153, 0.7402, 0.9202], ["As", "4e", 0.0081, 0.5616, 0.7521], ["As", "4e", 0.0385, 0.687, 0.2228], ["As", "4e", 0.4966, 0.1972, 0.7716], ["As", "4e", 0.4977, 0.5678, 0.2417]], "relaxed_in": "r²SCAN", "starting_structure": "a measured one from the Crystallography Open Database"}, "ground_state": {"method": "r²SCAN", "program": "dft", "energy_above_hull_meV_per_atom": 0, "magnetic_order": "none"}, "notes_on_the_results": {"notes": ["The remaining notes are on the crystal's structure and ground state.", "Learned potentials relaxed some other structures of this formula and put them higher, and DFT didn't calculate them, so one may still be lower."]}, "run_times": {"this_property": ["r²SCAN relaxation in a fixed cell for the elastic constants, 5 runs (36 atoms, 24 k-points): from 66 s to 3.8 min (both of those: 4 steps) on 4 vCPUs, summing to 10 min.", "r²SCAN relaxation in a fixed cell for the elastic constants, 3 runs (36 atoms, 24 k-points): from 43 s (4 steps) to 52 s (5 steps) on 16 vCPUs (Intel Xeon 6975P-C), summing to 2.3 min.", "r²SCAN relaxation in a fixed cell for the elastic constants (36 atoms, 24 k-points, 5 steps): 5 s on one H100 GPU.", "Together these used 79 vCPU-minutes and 5 s of an H100."]}}